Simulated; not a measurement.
{"formula": "LiNiAsO4", "space_group": "Pnma", "property": "refractive index and optical absorption", "method": {"name": "r²SCAN+U by independent particles, moved to HSE06's gap, without excitons, local fields, phonons or spin–orbit coupling", "program": "dft", "known_error": "We have no test on magnets, and in our tests on 54 other crystals with direct gaps over 1.2 eV, it missed the refractive index measured below the gap by 3% on average."}, "notes": ["In a magnet one shift for all transitions is crude, and those within an ion's own shell, which colour many such crystals, are missing.", "The onsets share the error of HSE06's gap. In our tests on 44 magnetic insulators of 3d metals, HSE06 missed the measured gap, mostly an edge of absorption, by 0.7 eV on average, and was usually too wide.", "The remaining notes are on the crystal's structure and ground state.", "In our tests on oxides of divalent Mn or Ni, the gap in r²SCAN with a U was mostly too narrow, by up to 1.8 eV.", "r²SCAN+U can choose the wrong magnetic order, or give one to a crystal that really has none."], "values": {"refractive_index_at_long_wavelengths": 1.82, "electronic_permittivity": 3.31, "refractive_index_at_589_nm": 1.85, "refractive_index_at_589_nm_by_polarisation": {"along a": 1.84, "along b": 1.82, "along c": 1.88}, "birefringence_at_long_wavelengths": 0.062, "birefringence_at_589_nm": 0.064, "abbe_number": 43, "onset_of_direct_absorption_at_1_per_μm_eV": 5.4, "onset_above_band_gap_eV": 0.45, "onset_of_direct_absorption_at_10_per_μm_eV": 5.59, "direct_absorption_at_589_nm_per_μm": 0, "efficiency_of_an_ideal_solar_cell_0.5_μm_thick_by_direct_absorption_percent": 0.0}, "structure": {"cell": {"a": 10.294, "b": 5.909, "c": 4.861}, "sites": [["Li", "4a", 0, 0, 0], ["Ni", "4c", 0.2283, 0.25, 0.4926], ["As", "4c", 0.4065, 0.25, 0.9336], ["O", "4c", 0.0574, 0.25, 0.7058], ["O", "4c", 0.4043, 0.25, 0.2781], ["O", "8d", 0.1691, 0.5284, 0.273]], "relaxed_in": "r²SCAN+U (U = 2.4 eV on Ni)", "starting_structure": "a calculated one from the Materials Project"}, "ground_state": {"method": "r²SCAN+U", "program": "dft", "energy_above_hull_meV_per_atom": 5, "magnetic_order": "antiferromagnetic"}, "notes_on_the_results": {"notes": ["Every transition is moved up by 1.08 eV, which makes the least direct gap 4.96 eV, as in HSE06. That is also its band gap.", "The transition across r²SCAN+U's least direct gap, at Γ, is weak: its Kane energy 2|p|²/m is 0.43 eV, as a mean over polarisations (0.22 along a, 1.1 along b and 0.00 along c). That is summed over the 2 transitions within about 0.03 eV of the lowest. The first transition at that point whose mean Kane energy is 1 eV or more lies 0.60 eV higher.", "Direct absorption that is under 1 per μm, but can still matter in a thick piece, begins at the least direct gap of 4.96 eV.", "Some polarisation reaches 1 per μm at 5.04 eV, and at 5.47 eV all of them do, a spread of 0.43 eV. By axis, it is first reached at 5.47 eV along a, 5.04 eV along b and 5.45 eV along c.", "Up to 12 eV, the mean ε₂, smoothed, has peaks of 2.7 at 7.3 eV and 2.6 at 8.8 eV."]}, "run_times": {"this_property": ["HSE06 single point with band energies (28 atoms, 16 k-points, bands at 6 k-points, spin-polarised): 97 s on 16 vCPUs (AMD EPYC).", "r²SCAN+U single point with independent-particle optics, 2 runs (28 atoms, 140 k-points, spin-polarised): 86 s (1 k-point for the optics, 64 empty bands) and 23 min (91 empty bands) on 16 vCPUs (AMD EPYC).", "Together these used 6.9 vCPU-hours."]}}